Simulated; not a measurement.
{"property": "capture of carriers at a defect's level", "host": "wurtzite AlN", "formula": "AlN", "space_group": "P6_3mc", "defect": "Ca on a site of Al next to Zn on a site of Al", "symbol": "Ca_Al–Zn_Al", "level": "(+1/0)", "series": ["Capture at the levels of Ca_Al–Zn_Al in wurtzite AlN", "Capture at the (+1/0) level of Ca_Al in wurtzite AlN, alone and with a neighbouring defect", "Capture at the (+1/0) level of Zn_Al in wurtzite AlN, alone and with a neighbouring defect"], "method": "Every value is calculated by DFT, and not measured, in our plane-wave PAW DFT code. Each is under its method's name: the screened hybrid HSE06; DD-r²SCAN, which is r²SCAN with a share of 1/ε∞ = 0.236 of unscreened exact exchange; the middle-range hybrid HISS; or plain r²SCAN, whose gap is too narrow. The cell has 160 sites, on r²SCAN's lattice, with one mean-value k-point and smooth cutoffs centred on 480 eV (HSE06 and HISS) and 510 eV (DD-r²SCAN and r²SCAN). Each charge's start came from a search of many sites, shapes and spins in r²SCAN and HSE06, on an earlier build. HSE06 relaxed those starts. To find two states that a downhill path joins, one charge's structure is then given the other charge and relaxed. Each method relaxed both states at those spins, and followed each along the line through the minima, with closed shells kept unpolarised. Lower electronic states were searched for at both minima's structures, and not at the other points. The points take a looser SCF tolerance than the default, which moved a test's energy by under 0.2 meV. Where the carrier leaves its orbital on the defect, the difference of the two curves is extended as a straight line. Levels have Kumagai and Oba's correction (Phys. Rev. B 89, 195205), and count from that method's own band edges. The ions beyond the cell are added, as a second vibration that a point charge displaces, to the relaxation energies, Huang–Rhys factors, light, barriers and cross-sections. Cross-sections follow Alkauskas, Yan and Van de Walle (Phys. Rev. B 90, 075202), on each method's anharmonic curves. All take HSE06's electron–phonon coupling with the bands within 26 meV of the edge, uncorrected for the cell's charge, and a point charge's Sommerfeld factor at HSE06's harmonic mean mass. That analysis is by our own code. There is no spin–orbit coupling, dispersion term, vibrational entropy or narrowing of the gap by vibrations.", "lab_check": {"result": "This kind missed most of the marks that were set before it was compared with measurements. Only its levels passed. The figures are HSE06's, mostly for Si, Ge and GaN, and no gate oxide or silicon nitride was checked.", "levels": "Passed in HSE06 and DD-r²SCAN, and missed in the other two. 55 of 57 were found, and missed by 0.13 eV on average (10% of the gap), and by up to 0.67. DD-r²SCAN's missed by 0.13, HISS's by 0.18 and r²SCAN's by 0.28. Differences within a host missed by 0.14 eV, which is 90% of their mean size, though those over 0.2 eV had the right sign in 93% of pairs. The only three in oxides (Ga₂O₃ and ZnO) were all about 0.4 eV too shallow (34 to 71% of their depth). HSE06's gaps of GaN and AlN are 8% too narrow, and the other hybrids' 5 to 16% too wide. Oxides' gaps may be further off.", "relaxation_energies": "Missed. 20 were too large by 0.17 eV on average (53% of the measured mean), as an offset and not a factor, and the other hybrids' were larger still. In GaN about 0.07 eV of that comes from how the measured ones are defined. Changes within a host were good to 28%, and those over 0.1 eV had the right sign in 96% of pairs. Ten phonon energies were 37% too low, largely as they leave out the ions beyond the cell.", "light": "Missed. All 16 energies were too low, by 0.45 eV on average (17%; DD-r²SCAN's missed by 12% and HISS's by 11%) and by up to 1.3 in ZnO, though changes over 0.2 eV within a host all had the right sign. Ten widths in GaN were within 11% on average, but their order was unreliable.", "cross_sections": "Missed badly. 30 of 44 got a value. The 16 that release under three times their relaxation energy were off by a median factor of 10, and by up to 10⁵. The other 14 were off by a median factor of about 6,000, and by up to 10¹⁰ or more, nearly all too low, as were all 7 at attractive centres.", "barriers": "Missed. The cross-sections' own had a value for only 11, which missed by 0.02 eV on average, or as much as their size. Of the 16 classical barriers on the curves, 8 were under 0.1 eV, and the rest were 0.12 to 2.3 eV. So a high barrier or a small cross-section here doesn't show that the real capture is slow."}, "known_error": "A random sample, of 69 levels of 25 defects, was repeated in HSE06 in a cell about twice as large, at one k-point. In gaps over 2 eV the levels moved by 0.3% of the gap on average, the relaxation energies by 1.5% of their mean and the barriers by 5% of theirs. In narrower gaps those were 1.3%, 7% and 27%, the last mostly in a few cases. Cross-sections typically moved under twofold, but at worst by over 10⁵ (in Ge). By the later, fuller set of those repeats, about one in nine distances between the minima, and one in seven Huang–Rhys factors, moved by 10% or more. Searching 26 crossings in all coordinates changed their barriers by about 20% of their mean, and lowered 5 by over 0.1 eV. In a small cell, VASP's HSE06 repeated 172 sums of the two relaxation energies to 0.3% of their mean in the wider gaps, and to 0.5% in the narrower. In one more it ended in another electronic state, and was 55% higher. A barrier that rests on an extended curve is rough. Searching 61 defects again, with three times the random moves, found a lower state at 7 of their 183 stable charges (4%).", "definitions": "Q is the mass-weighted distance along the straight line from the higher charge's minimum (x = 0) to the lower's (x = 1). A charge's relaxation energy is its energy at the other's structure above its own minimum. Its phonon energy is from the cell's curvature along Q about that minimum, and its Huang–Rhys factor counts the phonons in its relaxation. A barrier on the curves is the least classical energy at which the two states meet, with the carrier at its band's edge. Tunnelling or a crossing off the line can make a real activation energy far lower, and a repulsive centre's field adds to it. Marcus's is (released − λ)²/4λ, for the mean relaxation energy λ, where the two are within twofold. A capture is inverted if it releases more than the final charge's relaxation energy. Light's energies are vertical ones, between the level and that band's edge. They're given where they lie in the gap and both charges keep the carrier on the defect, and don't show that it glows. A width is at half height, for a Gaussian. It takes one vibration along the line for all those in the cell, and so is narrower than they would give wherever soft and stiff ones both take part. A cross-section is for direct capture by many phonons alone, into one final structure, and is the coefficient over √(3kT/m), with the density-of-states mass. It leaves out capture through excited or hydrogen-like states, other vibrations, Auger capture and light, so a real one can be far larger. The carrier is taken to be in its band, though many oxides trap holes by themselves. A host's atom between the sites, with an empty site beside it, has sometimes just swung aside by about 1 Å, with its bonds whole. A small v is a vacancy.", "notes_with_values_in_HSE06_unless_they_name_another_method": ["Some of these results are doubtful; see the notes after them."], "band_gap_eV": {"HSE06": 5.59, "DD-r²SCAN": 6.65, "HISS": 6.62, "r²SCAN": 4.91}, "level_above_valence_band_eV": {"HSE06": 0.41, "DD-r²SCAN": 0.92, "HISS": 0.83, "r²SCAN": -0.01}, "distance_between_the_minima_u½Å": {"HSE06": 1.44, "DD-r²SCAN": 1.48, "HISS": 1.49, "r²SCAN": 1.06}, "longest_move_of_an_atom_Å": {"HSE06": 0.15, "DD-r²SCAN": 0.15, "HISS": 0.14, "r²SCAN": 0.11}, "part_of_each_relaxation_energy_from_ions_beyond_the_cell_eV": 0.2, "states": [{"charge": 1, "net_spin_μB": 1, "structure_in_HSE06": "One Ca lies on a 4-fold site of Al, with 5 N at 2.19 to 2.74 Å. One Zn lies on a 4-fold site of Al, with 4 N at 1.97 to 2.06 Å. Those two atoms are 3.00 Å apart."}, {"charge": 0, "net_spin_μB": 2, "structure_in_HSE06": "One Ca lies on a 4-fold site of Al, with 5 N at 2.16 to 2.82 Å. One Zn lies on a 4-fold site of Al, with 4 N at 1.98 to 2.04 Å. Those two atoms are 2.99 Å apart."}], "electron_capture": {"reaction": "Ca_Al–Zn_Al(+1) + e⁻ → Ca_Al–Zn_Al(0)", "centre": "attractive", "energy_released_eV": {"HSE06": 5.19, "DD-r²SCAN": 5.72, "HISS": 5.79, "r²SCAN": 4.92}}, "hole_capture": {"reaction": "Ca_Al–Zn_Al(0) + h⁺ → Ca_Al–Zn_Al(+1)", "centre": "neutral", "energy_released_eV": {"HSE06": 0.41, "DD-r²SCAN": 0.92, "HISS": 0.83, "r²SCAN": -0.01}}, "agreement_between_methods": {"the_level_lies": {"in the gap's lower half": "HSE06, DD-r²SCAN and HISS", "outside the gap": "r²SCAN"}}, "atoms_in_HSE06": {"bonds_and_near_distances_that_change_most_Å_from_+1_to_0": ["Al1–N5 1.947 → 1.854", "Al3–N5 1.907 → 1.832", "N3–Ca1 2.742 → 2.815", "N5–Al2 1.900 → 1.828", "N5–Ca1 2.225 → 2.163", "Al2–N8 1.874 → 1.910"], "columns": "atom | place at x = 0, in Å from the defect's middle | move to x = 1, in Å | moments at x = 0 and 1, in μB | Bader charges likewise", "nearest_atoms": ["Ca1 | 0.81 0.47 1.17 | -0.07 0.03 0.05 | 0.09 0.13 | 1.48 1.46", "Zn1 | -0.81 -0.47 -1.17 | 0.01 0.00 0.01 | -0.05 0.04 | 1.11 1.11", "N1 | -2.43 0.52 -1.68 | 0.00 0.00 -0.01 | -0.05 0.03 | -2.27 -2.29", "N2 | -0.77 -2.38 -1.68 | 0.00 -0.01 -0.01 | -0.05 0.03 | -2.27 -2.29", "N3 | 0.90 0.52 -1.57 | 0.00 0.00 -0.02 | 0.02 0.01 | -2.30 -2.30", "N4 | -1.06 -0.62 0.87 | -0.04 -0.02 -0.02 | -0.59 0.63 | -1.69 -1.68", "N5 | 2.67 -0.65 0.71 | -0.12 0.07 0.05 | 0.64 0.02 | -1.80 -2.37", "N6 | 0.78 2.65 0.71 | 0.00 0.02 -0.01 | 0.64 0.65 | -1.79 -1.80", "N7 | 0.78 0.45 3.43 | -0.01 0.01 0.05 | 0.00 0.01 | -2.38 -2.39", "Al1 | 2.42 -0.48 -1.22 | -0.01 0.00 0.13 | 0.02 0.00 | 2.48 2.48", "Al2 | 4.00 0.48 1.47 | -0.07 -0.06 -0.04 | 0.02 0.00 | 2.48 2.48", "Al3 | 2.37 -2.37 1.47 | 0.01 0.09 -0.04 | 0.02 0.00 | 2.48 2.48", "N8 | 3.87 2.24 0.83 | 0.01 0.00 0.00 | 0.01 0.00 | -2.48 -2.48"]}, "host_crystal": {"primitive_cell_Å": ["3.1071 0.0000 0.0000", "-1.5536 2.6908 0.0000", "0.0000 0.0000 4.9789"], "supercell_matrix": [[-4, 0, 0], [1, -2, 2], [2, 5, 0]], "nearest_image_Å": 12.4, "means_over_directions_in_r²SCAN": {"optical_permittivity": 4.24, "static_permittivity": 8.23, "mean_longitudinal_optical_phonon_meV": 113}, "masses_of_one_band_and_valley_in_HSE06": {"electron": {"density_of_states": 0.3, "harmonic_mean": 0.3}, "hole": {"density_of_states": 1.6, "harmonic_mean": 0.64}}}, "notes_on_the_results": {"notes_with_values_in_HSE06_unless_they_name_another_method": ["In the search for starts Ca_Al–Zn_Al(+1) had another spin within 0.1 eV, so its spin is undecided.", "In r²SCAN the search's lowest Ca_Al–Zn_Al(+1) had a net spin of 3 μB, but that method's values here are at HSE06's spin.", "Ca_Al–Zn_Al(+1) has opposed moments, and may be a broken-symmetry stand-in for its true spin state.", "In HSE06, DD-r²SCAN, HISS and r²SCAN the carrier couldn't be followed, since in HSE06 another atom's moment also reverses between the two states, so there are no curves.", "In r²SCAN the level lies outside the gap, so one of the two charges would give up its carrier to a band."]}, "run_times": ["HSE06 relaxation and search for lower electronic states in our DFT code, 3 runs (160 atoms): 26 to 29 s each on one H100.", "HSE06 in our DFT code: both charges' relaxations, the points of both curves, and the searches for lower electronic states (160 atoms): 245 s on one H100.", "HSE06 relaxation of the perfect supercell, and band edges in the primitive cell, in our DFT code (160 atoms): 16 s on one H200.", "HSE06 electron–phonon couplings with the band edges in our DFT code (160 atoms): 71 s on one H100.", "DD-r²SCAN in our DFT code: both charges' relaxations, the points of both curves, and the searches for lower electronic states (160 atoms): 300 s on one H100.", "DD-r²SCAN relaxation of the perfect supercell, and band edges in the primitive cell, in our DFT code (160 atoms): 17 s on one H200.", "HISS in our DFT code: both charges' relaxations, the points of both curves, and the searches for lower electronic states (160 atoms): 319 s on one H100.", "HISS relaxation of the perfect supercell, and band edges in the primitive cell, in our DFT code (160 atoms): 34 s on one H200.", "r²SCAN in our DFT code: both charges' relaxations, the points of both curves, and the searches for lower electronic states (160 atoms): 604 s on 32 vCPUs (Intel Xeon 6975P-C).", "r²SCAN relaxation of the perfect supercell, and band edges in the primitive cell, in our DFT code (160 atoms): 12 s on one H200."]}